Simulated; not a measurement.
{"formula": "YIr2Ga2", "space_group": "I4/mmm", "property": "electric field gradients and quadrupole couplings", "method": {"name": "r²SCAN", "program": "dft", "known_error": "These runs use's own PAW data, which differ from the ground state's."}, "notes": ["The gradients are for atoms at rest. Vzz is the tensor's principal value of largest size. A coupling is the size of eQVzz/h, for the isotope's tabulated quadrupole moment Q (Stone, IAEA, INDC(NDS)-0833, 2021).", "Spin–orbit coupling is left out, which can move the gradients at and beside Ir. In our tests it moved some heavy elements' by next to nothing, and Bi's in Bi₂Se₃ by over half."], "caution": "Some of these results are doubtful; see the notes after them.", "values": {"sites": {"Y": {"Vzz_1e21_V_per_m2": -8.56, "asymmetry": 0.0}, "Ir": {"Vzz_1e21_V_per_m2": 13.6, "asymmetry": 0.0, "Vzz_axis": "along c", "isotope": "191Ir", "quadrupole_coupling_size_MHz": 269, "highest_NQR_line_MHz": 134}, "Ga": {"Vzz_1e21_V_per_m2": 2.13, "asymmetry": 0.0, "isotope": "69Ga", "quadrupole_coupling_size_MHz": 8.79, "highest_NQR_line_MHz": 4.4}}}, "structure": {"cell": {"a": 4.228, "c": 9.908}, "sites": [["Y", "2a", 0, 0, 0], ["Ir", "4d", 0, 0.5, 0.25], ["Ga", "4e", 0, 0, 0.3755]], "relaxed_in": "r²SCAN", "starting_structure": "a calculated one from the Alexandria database"}, "ground_state": {"method": "r²SCAN", "program": "dft", "energy_above_hull_meV_per_atom": 16, "magnetic_order": "none"}, "notes_on_the_results": {"notes": ["By Löwdin's projections in the DFT code, Ir's d orbitals hold 8.10 electrons, and dxy + dx²−y² − (dxz + dyz)/2 − dz² is −0.15, with z along the axis of Vzz. These counts move charge from anions to cations, so they compare only between sites with like neighbours, and to about 0.03 electron. A positive imbalance makes Vzz more positive, but uneven p orbitals, which aren't counted, often outweigh it.", "The gradient at Ir is less sure than the known error says.", "At Y and Ga, a coarser mesh of k-points may change the gradient by up to a quarter, or by 0.04 × 10²¹ V/m² where it is small.", "The remaining notes are on the crystal's structure and ground state.", "Another structure of this formula, one from OQMD in space group P4/nmm, lies 11 meV per atom below the crystal."]}, "run_times": {"this_property": ["r²SCAN single point with electric field gradients (5 atoms, 4,500 k-points): 58 s on 4 vCPUs (Intel Xeon).", "r²SCAN single point with electric field gradients on a coarser k-mesh as a check (5 atoms, 2,025 k-points): 21 s on 4 vCPUs (Intel Xeon).", "r²SCAN single point (5 atoms, 972 k-points): 8 s on 4 vCPUs (Intel Xeon).", "Together these used 5.8 vCPU-minutes."]}}